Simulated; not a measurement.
{"formula": "CaBiGa2O6", "space_group": "R3", "property": "Bader charges", "method": {"name": "r²SCAN, with Bader's analysis of the density", "program": "our DFT code", "known_error": "In our tests on over 100 crystals, our DFT code's and VASP's mean charges of an element differed by 0.01 e in the median, and by about 0.3 e at most, in perchlorates, where our DFT code's match a calculation with all the electrons."}, "notes": ["Sites are numbered by element in the order of the structure's list, and are given only where an element's atoms differ by 0.05 e or more.", "A Bader charge is not an oxidation state: in a salt it's usually smaller, and in an alloy it also counts how the atoms share the space.", "Our own script averages the atoms' charges, and gives any maximum of the density on a bond between two like atoms of a non-metal or metalloid to those atoms.", "The values leave out spin–orbit coupling.", "The remaining notes are on the crystal's structure and ground state.", "r²SCAN can choose the wrong magnetic order, or give one to a crystal that really has none."], "caution": "The crystal's structure or ground state is in some doubt; see the notes after the results.", "structure": {"cell": {"a": 5.423, "c": 13.622}, "sites": [["Ca", "3a", 0, 0, 0], ["Bi", "3a", 0, 0, 0.4869], ["Ga", "3a", 0, 0, 0.2669], ["Ga", "3a", 0, 0, 0.7661], ["O", "9b", 0.0076, 0.4095, 0.5276], ["O", "9b", 0.019, 0.5914, 0.0328]], "relaxed_in": "r²SCAN", "starting_structure": "a calculated one from the Alexandria database"}, "values": {"mean_charges_e": {"Ca": 1.62, "Bi": 2.14, "Ga": 2.0, "O": -1.29}, "charges_of_unlike_sites_e": {"O1": -1.26, "O2": -1.33}, "mean_basin_volumes_Å3": {"Ca": 11.6, "Bi": 15.6, "Ga": 7.1, "O": 12.4}}, "ground_state": {"method": "r²SCAN", "program": "our DFT code", "energy_above_hull_meV_per_atom": 77, "magnetic_order": "antiferromagnetic"}, "notes_on_the_results": {"notes": ["The remaining notes are on the crystal's structure and ground state.", "In r²SCAN, a gap as narrow as this crystal's is often half the real one, or less.", "By the formula's charges, its Bi has a partly filled s shell, so in the real crystal those ions may split into two valences, and have no moments. In our tests the lowest forms of BaBiO₃, SrBiO₃ and BiO₂ had two Bi sites and no moments."]}, "run_times": {"this_property": ["Our DFT code, r²SCAN single point with Bader charges (20 atoms, 500 k-points, spin-polarised): 27 s on 16 vCPUs (AMD EPYC)."]}}